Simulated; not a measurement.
{"formula": "C18H16O6", "space_group": "P-1", "property": "spin–orbit splittings at the band edges", "method": {"name": "r²SCAN with spin–orbit coupling", "program": "dft", "known_error": "In our tests on 11 semiconductors with no atom heavier than tellurium, r²SCAN's split-off energies were typically 5% under the measured ones (in Carrier and Wei, arXiv:cond-mat/0403409), while its gaps are usually too narrow, and its spin splittings have had only one test against measurement (Sakano et al., arXiv:1205.3005)."}, "notes": ["The bands, and so the gap, were made self-consistent with spin–orbit coupling, with no atom moved.", "The crystal has an inversion, which with time reversal keeps every level twofold, so no band's spins are split.", "Coordinates of k are in the reciprocal axes of the conventional cell."], "caution": "The crystal's structure or ground state is in some doubt; see the notes after the results.", "values": {"r²SCAN_gap_without_the_coupling_eV": 1.47, "r²SCAN_gap_with_the_coupling_eV": 1.47, "valence_top_at": "zone-boundary point k = (0.5, −0.5, 0.5)", "conduction_bottom_at": "zone-boundary point k = (0, 0, 0.5)", "valence_spin_splitting_meV": 0, "valence_spin_splitting_coefficient_α_eV_Å": 0, "conduction_spin_splitting_meV": 0, "conduction_spin_splitting_coefficient_α_eV_Å": 0}, "structure": {"cell": {"a": 4.586, "b": 8.363, "c": 9.593, "alpha": 94.07, "beta": 90.09, "gamma": 98.44}, "sites": [["C", "2i", 0.0099, 0.3216, 0.2291], ["C", "2i", 0.0492, 0.485, 0.286], ["C", "2i", 0.107, 0.4051, 0.7706], ["C", "2i", 0.1658, 0.0637, 0.2276], ["C", "2i", 0.1836, 0.7262, 0.882], ["C", "2i", 0.3022, 0.4535, 0.8825], ["C", "2i", 0.3091, 0.6853, 0.4449], ["C", "2i", 0.3404, 0.6144, 0.9386], ["C", "2i", 0.461, 0.3321, 0.9411], ["H", "2i", 0.0547, 1.0057, 0.7673], ["H", "2i", 0.078, 0.2796, 0.7309], ["H", "2i", 0.1096, 0.7289, 0.4848], ["H", "2i", 0.2355, 0.066, 0.1189], ["H", "2i", 0.2161, 0.8497, 0.9276], ["H", "2i", 0.3234, 0.0096, 0.2868], ["H", "2i", 0.4038, 0.7595, 0.362], ["H", "2i", 0.4684, 0.6869, 0.5291], ["O", "2i", 0.1737, 0.2247, 0.2901], ["O", "2i", 0.2443, 0.5196, 0.3922], ["O", "2i", 0.4292, 0.1906, 0.8908]], "relaxed_in": "r²SCAN+rVV10", "starting_structure": "a measured one from the Crystallography Open Database"}, "ground_state": {"method": "r²SCAN+rVV10", "program": "dft", "energy_above_hull_meV_per_atom": 246, "magnetic_order": "none"}, "notes_on_the_results": {"notes": ["Without the coupling, neither edge is a threefold level that lies clear of the other bands, so no split-off energy is given.", "The remaining notes are on the crystal's structure and ground state.", "Its volume ends 5% smaller than in the measured structure from which it began. The calculation leaves out thermal and zero-point expansion.", "In our tests on crystals of molecules, so narrow a gap in r²SCAN+rVV10 was typically 25 to 40% narrower than HSE06's, which may itself be too narrow."]}, "run_times": {"this_property": ["r²SCAN single point, 2 runs (40 atoms): 6 s (36 k-points) and 12 s (112 k-points) on 16 vCPUs (AMD EPYC).", "r²SCAN single point with band energies, 3 runs (40 atoms, 36 k-points): from 5 s (bands at 15 k-points) to 10 s (bands at 73 k-points) on 16 vCPUs (AMD EPYC), summing to 23 s.", "r²SCAN+SOC single point with band energies (40 atoms, 36 k-points, with a search for the band edges over many further k-points): 15 s on 16 vCPUs (AMD EPYC).", "Together these used 15 vCPU-minutes."]}}